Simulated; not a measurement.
{"material": "amorphous Sr₀.₈Zr₀.₂O₀.₈₇N₀.₂₂ on Si₃Ge", "family": "amorphous insulators on silicon, germanium and other cubic channels", "design": {"channel": "Si3Ge", "host": "Sr", "guest": "Zr", "share": 0.2, "nitrogen": 0.2}, "what": "one periodic stack of amorphous Sr₀.₈Zr₀.₂O₀.₈₇N₀.₂₂ and Si₃Ge(001), with two interfaces", "formula": "Sr44Zr11Ge24N14O61Si64", "method": "A stack is periodic, with two abrupt interfaces on Si₃Ge(001), and has no native oxide, interlayer, hydrogen or fixed charge. The insulator has just enough extra anions to take the electrons of the faces' cut bonds. The channel is an unstrained, ordered cell of eight atoms, and not a random alloy. The insulator was melted and quenched between the faces by the learned potential PET-MAD, with every mass set to 25 u, under restraints that keep the channel whole, its back bonds free of anions, the anions apart and the film unpolarised. Then r²SCAN relaxed it for up to about eight steps at one k-point, with the channel's inner planes held, and lined up the two sides by the potentials at their atoms. The insulator's edges are medians over 5 cells of the glass alone, which PET-MAD quenched and r²SCAN relaxed. They are from PBE0 with 1/ε∞ of exact exchange, in one snapshot of PET-MAD's zero-point and 300 K vibrations. The channel's edges are HSE06's at r²SCAN's lattice, with the valence edge raised as spin–orbit coupling raises r²SCAN's. The code is our DFT code, but for the channel's lattice and spin–orbit shift and the glass's ε∞, which are VASP's.", "check_against_measurements": {"summary": "This method failed its check, against internal photoemission from one group on 12 channels and photoemission from seven groups on silicon. Between channels, a change in the insulator's conduction edge over the channel's valence edge was 0.68 eV off (root mean square), where 0.5 was allowed and predicting no change gives 0.70. A change of insulator was 0.69 eV off for electrons, against 0.64, and 0.87 for holes, against 0.92. Without silica, both were about twice as far off as predicting no change. Against internal photoemission, the conduction edges of insulators other than silica lay 0.5 eV too low on silicon, on average, and 0.5 eV too high on germanium. Barriers for holes were 0.7 eV too high on average, and Al₂O₃'s and HfO₂'s on silicon 0.9 to 2.3 eV too high. Nine of the alloy channels weren't compared, SiGe among them. The channel's gap, which the barrier for electrons subtracts, is unchecked, as are the density, the permittivity and the bonds.", "properties": {}}, "caveats": ["The potential feels no long-range field, and it sets where the ions near the interface end up, and so the interface's dipole. Melting eight pairs again in r²SCAN moved their mean barriers by up to 0.7 eV, and the standard errors leave that out.", "A stack has a gap if r²SCAN gives it over 0.3 eV at its one k-point. The others are averaged in, and the mean is unsound if they are the majority.", "By our own rule, a cell is partly crystallised if its cations' strongest Bragg peak is over half a perfect crystal's. Glassy ones have 0.15 to 0.4 of it, and some lie between.", "The hybrid's gaps of these glasses can miss those of real films by about 2 eV either way. Silica's is 9.9 eV against a measured 8.9 (Afanas'ev and Stesmans, 2000)."], "this_stack": {"electron_barrier_ev": null, "hole_barrier_ev": null, "r2scan_gap_at_one_k_point_ev": 0.114}, "mean_of_all_stacks": {"electron_barrier_ev": null, "hole_barrier_ev": null, "percent_with_a_gap": 40.0}, "partly_crystallised": false, "strongest_bragg_peak_of_the_cations": 0.281, "mean_atom_of_the_channel_faces": {"bonds_to_insulator_anions": 1.938, "bonds_to_insulator_cations": 0.0, "bonds_along_the_face": 0.0, "share_with_under_four_bonds": 0.062}, "largest_force_left_ev_angstrom": 0.275, "quench_ps": 14.1, "structure_from_learned_potential": {"lattice_angstrom": [[10.99, 0.0, 0.0], [0.0, 10.99, 0.0], [0.0, 0.0, 35.2]], "sites_fractional": [["Si", 0.0224, 0.0253, 0.3937], ["Si", 0.2273, 0.2264, 0.3931], ["Si", 0.9804, 0.4829, 0.3949], ["Si", 0.2777, 0.7735, 0.3926], ["Si", 0.4864, 0.9781, 0.388], ["Si", 0.7799, 0.2701, 0.398], ["Si", 0.5324, 0.5184, 0.3932], ["Si", 0.7414, 0.7206, 0.3945], ["Ge", 0.1225, 0.3738, 0.3547], ["Si", 0.3784, 0.1288, 0.3533], ["Ge", 0.1228, 0.873, 0.355], ["Si", 0.3844, 0.6264, 0.3546], ["Ge", 0.6338, 0.3699, 0.355], ["Si", 0.8824, 0.1339, 0.3548], ["Ge", 0.634, 0.8667, 0.3534], ["Si", 0.8797, 0.6219, 0.3536], ["Si", 0.0006, 0.251, 0.3126], ["Ge", 0.2505, 0.0009, 0.3131], ["Si", 0.9999, 0.7491, 0.3137], ["Ge", 0.2531, 0.5021, 0.3144], ["Si", 0.5022, 0.2524, 0.3137], ["Ge", 0.7561, 0.0047, 0.3142], ["Si", 0.5021, 0.7492, 0.3127], ["Ge", 0.7517, 0.5004, 0.3127], ["Si", 0.1236, 0.1264, 0.2732], ["Si", 0.3764, 0.3736, 0.2732], ["Si", 0.1236, 0.6264, 0.2732], ["Si", 0.3764, 0.8736, 0.2732], ["Si", 0.6236, 0.1264, 0.2732], ["Si", 0.8764, 0.3736, 0.2732], ["Si", 0.6236, 0.6264, 0.2732], ["Si", 0.8764, 0.8736, 0.2732], ["Si", 0.9986, 0.0014, 0.235], ["Si", 0.2514, 0.2486, 0.235], ["Si", 0.9986, 0.5014, 0.235], ["Si", 0.2514, 0.7486, 0.235], ["Si", 0.4986, 0.0014, 0.235], ["Si", 0.7514, 0.2486, 0.235], ["Si", 0.4986, 0.5014, 0.235], ["Si", 0.7514, 0.7486, 0.235], ["Ge", 0.1236, 0.3736, 0.196], ["Si", 0.3764, 0.1264, 0.196], ["Ge", 0.1236, 0.8736, 0.196], ["Si", 0.3764, 0.6264, 0.196], ["Ge", 0.6236, 0.3736, 0.196], ["Si", 0.8764, 0.1264, 0.196], ["Ge", 0.6236, 0.8736, 0.196], ["Si", 0.8764, 0.6264, 0.196], ["Si", 0.9986, 0.2486, 0.1561], ["Ge", 0.2514, 0.0014, 0.1561], ["Si", 0.9986, 0.7486, 0.1561], ["Ge", 0.2514, 0.5014, 0.1561], ["Si", 0.4986, 0.2486, 0.1561], ["Ge", 0.7514, 0.0014, 0.1561], ["Si", 0.4986, 0.7486, 0.1561], ["Ge", 0.7514, 0.5014, 0.1561], ["Si", 0.1236, 0.1264, 0.1171], ["Si", 0.3764, 0.3736, 0.1171], ["Si", 0.1236, 0.6264, 0.1171], ["Si", 0.3764, 0.8736, 0.1171], ["Si", 0.6236, 0.1264, 0.1171], ["Si", 0.8764, 0.3736, 0.1171], ["Si", 0.6236, 0.6264, 0.1171], ["Si", 0.8764, 0.8736, 0.1171], ["Si", 0.9961, 0.0024, 0.0783], ["Si", 0.2518, 0.2469, 0.0769], ["Si", 0.0022, 0.498, 0.0782], ["Si", 0.2471, 0.7508, 0.0808], ["Si", 0.4952, 0.0058, 0.0786], ["Si", 0.7395, 0.2595, 0.0787], ["Si", 0.4977, 0.4998, 0.0772], ["Si", 0.7529, 0.7484, 0.0778], ["Ge", 0.1274, 0.3725, 0.0374], ["Si", 0.3755, 0.1242, 0.0358], ["Ge", 0.1197, 0.8672, 0.0403], ["Si", 0.3593, 0.6197, 0.0424], ["Ge", 0.6077, 0.3703, 0.0325], ["Si", 0.8724, 0.1403, 0.0437], ["Ge", 0.62, 0.8788, 0.0407], ["Si", 0.8813, 0.6222, 0.0386], ["Si", 0.9739, 0.267, 0.0003], ["Ge", 0.2519, 0.9805, 0.9974], ["Si", 0.0314, 0.7227, 0.9978], ["Ge", 0.253, 0.4989, 0.9943], ["Si", 0.5077, 0.2159, 0.9888], ["Ge", 0.7351, 0.04, 0.0022], ["Si", 0.4662, 0.763, 0.0074], ["Ge", 0.7689, 0.4805, 0.997], ["O", 0.0143, 0.0914, 0.6956], ["O", 0.6772, 0.7865, 0.9074], ["Zr", 0.0212, 0.9667, 0.9335], ["Sr", 0.2743, 0.8754, 0.6342], ["Sr", 0.1164, 0.9563, 0.5425], ["Sr", 0.9503, 0.5009, 0.7413], ["Sr", 0.3028, 0.7037, 0.7506], ["O", 0.375, 0.8595, 0.9845], ["O", 0.0643, 0.7364, 0.518], ["Zr", 0.0921, 0.3037, 0.5759], ["Sr", 0.4588, 0.9954, 0.9306], ["Sr", 0.1163, 0.8933, 0.8206], ["N", 0.9729, 0.7422, 0.7776], ["Sr", 0.6972, 0.5505, 0.8317], ["O", 0.505, 0.5674, 0.5425], ["O", 0.3776, 0.8818, 0.4014], ["O", 0.6877, 0.7868, 0.8225], ["Sr", 0.501, 0.235, 0.44], ["Sr", 0.2266, 0.2126, 0.6761], ["N", 0.2349, 0.1909, 0.5541], ["N", 0.6121, 0.694, 0.6408], ["O", 0.386, 0.6077, 0.8114], ["N", 0.767, 0.6033, 0.718], ["N", 0.6213, 0.1215, 0.9734], ["N", 0.3353, 0.64, 0.6182], ["Sr", 0.1396, 0.5282, 0.6466], ["O", 0.593, 0.9329, 0.7237], ["O", 0.7327, 0.1306, 0.6553], ["O", 0.814, 0.2992, 0.7336], ["O", 0.4182, 0.7142, 0.8955], ["O", 0.9704, 0.9731, 0.4333], ["O", 0.0411, 0.3231, 0.8879], ["Sr", 0.9078, 0.0111, 0.6259], ["N", 0.7239, 0.2128, 0.4374], ["Sr", 0.772, 0.0687, 0.7183], ["Sr", 0.3875, 1.0, 0.7291], ["O", 0.0197, 0.1773, 0.9654], ["O", 0.3175, 0.9114, 0.7946], ["Zr", 0.7843, 0.6836, 0.6676], ["Sr", 0.9095, 0.2819, 0.6673], ["N", 0.8802, 0.37, 0.9784], ["O", 0.331, 0.9072, 0.5458], ["Sr", 0.9982, 0.5077, 0.5045], ["Sr", 0.3973, 0.401, 0.7735], ["O", 0.7936, 0.7595, 0.4359], ["Sr", 0.5383, 0.2801, 0.8802], ["N", 0.5466, 0.5035, 0.8836], ["O", 0.0385, 0.5401, 0.434], ["O", 0.4929, 0.0527, 0.8648], ["Sr", 0.863, 0.7823, 0.8699], ["Sr", 0.7515, 0.9872, 0.4454], ["Sr", 0.0636, 0.499, 0.8377], ["Zr", 0.2282, 0.2571, 0.4965], ["O", 0.2021, 0.3362, 0.6214], ["O", 0.7842, 0.4759, 0.5168], ["O", 0.5377, 0.6886, 0.9747], ["Zr", 0.3709, 0.5338, 0.8628], ["N", 0.7699, 0.2425, 0.853], ["O", 0.0838, 0.495, 0.5708], ["Zr", 0.5768, 0.6427, 0.9199], ["Sr", 0.6382, 0.6087, 0.4831], ["Sr", 0.6362, 0.4313, 0.7161], ["O", 0.2035, 0.5586, 0.8862], ["O", 0.2991, 0.2063, 0.7536], ["Sr", 0.2454, 0.6442, 0.5432], ["O", 0.4305, 0.2369, 0.949], ["O", 0.6065, 0.8319, 0.5101], ["Zr", 0.7657, 0.2718, 0.7927], ["Sr", 0.4711, 0.8224, 0.8358], ["O", 0.8903, 0.5791, 0.865], ["Sr", 0.5449, 0.195, 0.6297], ["O", 0.2656, 0.2858, 0.4344], ["Sr", 0.2677, 0.5096, 0.4364], ["Sr", 0.9571, 0.7117, 0.5816], ["Sr", 0.7039, 0.019, 0.8463], ["O", 0.8005, 0.8676, 0.5817], ["O", 0.5259, 0.4185, 0.6358], ["O", 0.9347, 0.6129, 0.6436], ["O", 0.1228, 0.612, 0.9817], ["O", 0.8807, 0.3806, 0.409], ["O", 0.134, 0.118, 0.4062], ["Sr", 0.4058, 0.9071, 0.4742], ["Sr", 0.0195, 0.7657, 0.4479], ["O", 0.7539, 0.094, 0.7855], ["Sr", 0.0695, 0.2129, 0.7543], ["O", 0.7888, 0.0554, 0.5127], ["O", 0.831, 0.9935, 0.9619], ["O", 0.0801, 0.3803, 0.702], ["O", 0.3579, 0.3533, 0.8435], ["Sr", 0.7674, 0.782, 0.9713], ["O", 0.4858, 0.4703, 0.4346], ["O", 0.075, 0.866, 0.8869], ["O", 0.5574, 0.0008, 0.5795], ["O", 0.0463, 0.2867, 0.5133], ["O", 0.5091, 0.2528, 0.5647], ["O", 0.3935, 0.0621, 0.6597], ["O", 0.9225, 0.0621, 0.8895], ["O", 0.536, 0.0153, 0.4298], ["Sr", 0.367, 0.4106, 0.5764], ["O", 0.0899, 0.1149, 0.8202], ["O", 0.4278, 0.5426, 0.7125], ["O", 0.9607, 0.2186, 0.6018], ["N", 0.9893, 0.7909, 0.9567], ["O", 0.2435, 0.7345, 0.4365], ["O", 0.6324, 0.6232, 0.4073], ["O", 0.0787, 0.8841, 0.6043], ["Sr", 0.22, 0.7401, 0.9267], ["Zr", 0.4676, 0.5834, 0.6546], ["Sr", 0.0383, 0.8723, 0.7079], ["Sr", 0.3178, 0.1282, 0.8199], ["Sr", 0.8089, 0.2021, 0.9329], ["Sr", 0.6029, 0.9254, 0.656], ["O", 0.2596, 0.4343, 0.5046], ["Sr", 0.206, 0.2545, 0.9375], ["Sr", 0.9637, 0.5168, 0.9275], ["O", 0.2463, 0.8404, 0.7012], ["Zr", 0.9644, 0.207, 0.8533], ["Zr", 0.4021, 0.1018, 0.5486], ["O", 0.6196, 0.3847, 0.7856], ["O", 0.7419, 0.563, 0.9519], ["N", 0.0789, 0.6986, 0.7737], ["O", 0.8267, 0.8595, 0.6819], ["Sr", 0.7345, 0.7969, 0.7564], ["Sr", 0.5048, 0.7554, 0.5743], ["N", 0.2083, 0.0037, 0.9473], ["Sr", 0.8303, 0.2597, 0.495], ["Sr", 0.6541, 0.4423, 0.5702], ["O", 0.9488, 0.3346, 0.8022], ["N", 0.38, 0.1319, 0.4937], ["Zr", 0.6947, 0.9471, 0.5445]]}, "structure_after_r2scan": {"lattice_angstrom": [[10.99, 0.0, 0.0], [0.0, 10.99, 0.0], [0.0, 0.0, 35.2]], "sites_fractional": [["Si", 0.025, 0.024, 0.3927], ["Si", 0.2305, 0.2248, 0.3904], ["Si", 0.984, 0.4819, 0.3922], ["Si", 0.281, 0.7726, 0.3907], ["Si", 0.4886, 0.9791, 0.3866], ["Si", 0.7804, 0.2727, 0.3991], ["Si", 0.5336, 0.5196, 0.3921], ["Si", 0.741, 0.7229, 0.3923], ["Ge", 0.1241, 0.3713, 0.3529], ["Si", 0.381, 0.1285, 0.3519], ["Ge", 0.1237, 0.8716, 0.3541], ["Si", 0.3856, 0.6255, 0.3536], ["Ge", 0.6337, 0.3682, 0.3551], ["Si", 0.8818, 0.1339, 0.3556], ["Ge", 0.6338, 0.8676, 0.352], ["Si", 0.8811, 0.623, 0.3524], ["Si", 0.9991, 0.2491, 0.3122], ["Ge", 0.2513, 0.0008, 0.3126], ["Si", 0.0003, 0.7493, 0.3128], ["Ge", 0.2536, 0.5022, 0.3136], ["Si", 0.5031, 0.2531, 0.3129], ["Ge", 0.7573, 0.0061, 0.3138], ["Si", 0.5025, 0.7494, 0.3119], ["Ge", 0.7517, 0.5, 0.3125], ["Si", 0.1236, 0.1264, 0.2732], ["Si", 0.3764, 0.3736, 0.2732], ["Si", 0.1236, 0.6264, 0.2732], ["Si", 0.3764, 0.8736, 0.2732], ["Si", 0.6236, 0.1264, 0.2732], ["Si", 0.8764, 0.3736, 0.2732], ["Si", 0.6236, 0.6264, 0.2732], ["Si", 0.8764, 0.8736, 0.2732], ["Si", 0.9986, 0.0014, 0.235], ["Si", 0.2514, 0.2486, 0.235], ["Si", 0.9986, 0.5014, 0.235], ["Si", 0.2514, 0.7486, 0.235], ["Si", 0.4986, 0.0014, 0.235], ["Si", 0.7514, 0.2486, 0.235], ["Si", 0.4986, 0.5014, 0.235], ["Si", 0.7514, 0.7486, 0.235], ["Ge", 0.1236, 0.3736, 0.196], ["Si", 0.3764, 0.1264, 0.196], ["Ge", 0.1236, 0.8736, 0.196], ["Si", 0.3764, 0.6264, 0.196], ["Ge", 0.6236, 0.3736, 0.196], ["Si", 0.8764, 0.1264, 0.196], ["Ge", 0.6236, 0.8736, 0.196], ["Si", 0.8764, 0.6264, 0.196], ["Si", 0.9986, 0.2486, 0.1561], ["Ge", 0.2514, 0.0014, 0.1561], ["Si", 0.9986, 0.7486, 0.1561], ["Ge", 0.2514, 0.5014, 0.1561], ["Si", 0.4986, 0.2486, 0.1561], ["Ge", 0.7514, 0.0014, 0.1561], ["Si", 0.4986, 0.7486, 0.1561], ["Ge", 0.7514, 0.5014, 0.1561], ["Si", 0.1236, 0.1264, 0.1171], ["Si", 0.3764, 0.3736, 0.1171], ["Si", 0.1236, 0.6264, 0.1171], ["Si", 0.3764, 0.8736, 0.1171], ["Si", 0.6236, 0.1264, 0.1171], ["Si", 0.8764, 0.3736, 0.1171], ["Si", 0.6236, 0.6264, 0.1171], ["Si", 0.8764, 0.8736, 0.1171], ["Si", 0.9959, 0.0014, 0.0781], ["Si", 0.252, 0.2468, 0.0769], ["Si", 0.0017, 0.4979, 0.0782], ["Si", 0.2473, 0.7512, 0.0805], ["Si", 0.496, 0.005, 0.0783], ["Si", 0.7396, 0.2582, 0.0783], ["Si", 0.4982, 0.4994, 0.0771], ["Si", 0.7529, 0.7486, 0.0773], ["Ge", 0.1258, 0.3718, 0.0378], ["Si", 0.3747, 0.1228, 0.0353], ["Ge", 0.1174, 0.866, 0.0395], ["Si", 0.3607, 0.6201, 0.0425], ["Ge", 0.6078, 0.3695, 0.0317], ["Si", 0.8716, 0.1377, 0.0431], ["Ge", 0.6205, 0.8782, 0.0398], ["Si", 0.8811, 0.622, 0.038], ["Si", 0.973, 0.2653, 0.0002], ["Ge", 0.25, 0.9787, 0.9964], ["Si", 0.0294, 0.7213, 0.9968], ["Ge", 0.2524, 0.4998, 0.9945], ["Si", 0.5071, 0.2134, 0.9884], ["Ge", 0.7352, 0.0382, 0.0006], ["Si", 0.4653, 0.7633, 0.0067], ["Ge", 0.7703, 0.4785, 0.9965], ["O", 0.0145, 0.0854, 0.6926], ["O", 0.678, 0.7757, 0.9044], ["Zr", 0.0197, 0.9613, 0.9316], ["Sr", 0.2633, 0.8711, 0.6376], ["Sr", 0.094, 0.9541, 0.5382], ["Sr", 0.9567, 0.507, 0.7408], ["Sr", 0.2939, 0.6991, 0.7514], ["O", 0.3712, 0.8586, 0.9845], ["O", 0.0485, 0.7309, 0.5122], ["Zr", 0.0941, 0.2924, 0.5732], ["Sr", 0.4586, 0.9907, 0.9305], ["Sr", 0.1117, 0.8839, 0.818], ["N", 0.9645, 0.7286, 0.7821], ["Sr", 0.6933, 0.5402, 0.8319], ["O", 0.528, 0.563, 0.5439], ["O", 0.3789, 0.8832, 0.3993], ["O", 0.6804, 0.7791, 0.82], ["Sr", 0.5027, 0.2354, 0.4425], ["Sr", 0.2235, 0.21, 0.6751], ["N", 0.2163, 0.1647, 0.5494], ["N", 0.6068, 0.6851, 0.6379], ["O", 0.3928, 0.6014, 0.8106], ["N", 0.7719, 0.5922, 0.7127], ["N", 0.6213, 0.1212, 0.9721], ["N", 0.3284, 0.64, 0.6196], ["Sr", 0.1253, 0.5164, 0.6409], ["O", 0.5983, 0.9236, 0.7198], ["O", 0.7322, 0.1133, 0.6515], ["O", 0.812, 0.2858, 0.7305], ["O", 0.4155, 0.7086, 0.8944], ["O", 0.9757, 0.9737, 0.4329], ["O", 0.0373, 0.3175, 0.8889], ["Sr", 0.915, 0.9909, 0.6271], ["N", 0.7289, 0.2225, 0.4404], ["Sr", 0.7752, 0.0594, 0.7171], ["Sr", 0.3904, 0.9948, 0.7289], ["O", 0.02, 0.1759, 0.9657], ["O", 0.3184, 0.9094, 0.7928], ["Zr", 0.7808, 0.6716, 0.6629], ["Sr", 0.9054, 0.2741, 0.6649], ["N", 0.8815, 0.3685, 0.978], ["O", 0.3182, 0.8919, 0.5419], ["Sr", 0.0136, 0.5004, 0.5016], ["Sr", 0.3962, 0.4002, 0.7726], ["O", 0.7945, 0.7674, 0.4328], ["Sr", 0.5358, 0.2754, 0.8806], ["N", 0.5433, 0.4966, 0.8825], ["O", 0.0462, 0.5381, 0.4306], ["O", 0.4912, 0.0481, 0.8643], ["Sr", 0.8599, 0.7758, 0.8639], ["Sr", 0.7566, 0.994, 0.4456], ["Sr", 0.0544, 0.5241, 0.8316], ["Zr", 0.2196, 0.2372, 0.4924], ["O", 0.207, 0.3274, 0.617], ["O", 0.8032, 0.4995, 0.5239], ["O", 0.5372, 0.6961, 0.9728], ["Zr", 0.3679, 0.529, 0.8615], ["N", 0.7683, 0.241, 0.8509], ["O", 0.0896, 0.4892, 0.5678], ["Zr", 0.5744, 0.6367, 0.9188], ["Sr", 0.6465, 0.6055, 0.4861], ["Sr", 0.6394, 0.4219, 0.7142], ["O", 0.1971, 0.5594, 0.8823], ["O", 0.2961, 0.2038, 0.7503], ["Sr", 0.2133, 0.6856, 0.5561], ["O", 0.4287, 0.2357, 0.949], ["O", 0.605, 0.8281, 0.5088], ["Zr", 0.7651, 0.269, 0.7909], ["Sr", 0.4691, 0.8171, 0.8351], ["O", 0.8817, 0.5717, 0.8659], ["Sr", 0.5394, 0.1895, 0.6267], ["O", 0.2711, 0.2837, 0.4313], ["Sr", 0.2731, 0.5066, 0.4388], ["Sr", 0.9226, 0.6879, 0.5705], ["Sr", 0.7031, 0.0174, 0.8446], ["O", 0.7935, 0.8613, 0.5795], ["O", 0.533, 0.4146, 0.6352], ["O", 0.8747, 0.5623, 0.6267], ["O", 0.1248, 0.6133, 0.9817], ["O", 0.879, 0.3863, 0.4063], ["O", 0.137, 0.1172, 0.4041], ["Sr", 0.4073, 0.8962, 0.4724], ["Sr", 0.0192, 0.7617, 0.4441], ["O", 0.745, 0.0927, 0.7833], ["Sr", 0.0656, 0.211, 0.7526], ["O", 0.7849, 0.0543, 0.5133], ["O", 0.83, 0.9907, 0.9603], ["O", 0.0742, 0.378, 0.6958], ["O", 0.3577, 0.3489, 0.8418], ["Sr", 0.7655, 0.7776, 0.9688], ["O", 0.4886, 0.471, 0.4336], ["O", 0.0724, 0.8611, 0.8856], ["O", 0.5443, 0.9864, 0.5782], ["O", 0.0389, 0.2804, 0.5101], ["O", 0.488, 0.2336, 0.5628], ["O", 0.3919, 0.0552, 0.6578], ["O", 0.9255, 0.0624, 0.8879], ["O", 0.5404, 0.0171, 0.428], ["Sr", 0.3747, 0.4148, 0.5664], ["O", 0.0867, 0.1144, 0.8177], ["O", 0.431, 0.5358, 0.711], ["O", 0.9649, 0.2035, 0.5987], ["N", 0.9872, 0.7865, 0.9555], ["O", 0.248, 0.7324, 0.4343], ["O", 0.6341, 0.6242, 0.4053], ["O", 0.0813, 0.8372, 0.5949], ["Sr", 0.2169, 0.7354, 0.9248], ["Zr", 0.463, 0.5747, 0.6545], ["Sr", 0.0355, 0.856, 0.7175], ["Sr", 0.3129, 0.1252, 0.8186], ["Sr", 0.8137, 0.2015, 0.9317], ["Sr", 0.602, 0.92, 0.6534], ["O", 0.2668, 0.4057, 0.5018], ["Sr", 0.2034, 0.2488, 0.9365], ["Sr", 0.9651, 0.5113, 0.9253], ["O", 0.2434, 0.8456, 0.7024], ["Zr", 0.9643, 0.2093, 0.8516], ["Zr", 0.3875, 0.0855, 0.5467], ["O", 0.6206, 0.3818, 0.7826], ["O", 0.7357, 0.5561, 0.9519], ["N", 0.0825, 0.6951, 0.7712], ["O", 0.8429, 0.8425, 0.676], ["Sr", 0.7331, 0.7793, 0.7553], ["Sr", 0.4958, 0.751, 0.5741], ["N", 0.206, 0.0002, 0.9463], ["Sr", 0.8177, 0.2648, 0.5025], ["Sr", 0.6833, 0.4814, 0.5841], ["O", 0.9472, 0.336, 0.7998], ["N", 0.3744, 0.1175, 0.4911], ["Zr", 0.6866, 0.9447, 0.544]]}, "definitions": "The barrier for holes is the channel's valence edge less the insulator's, and that for electrons is the insulator's conduction edge less the channel's. By our own rule, the glass's valence edge passes over one filled level for every 20 anions, which in oxides usually puts it 0.2 to 0.7 eV under the highest, and with nitrogen can put it further. Its conduction edge passes over up to as many empty levels that are spread over fewer than ten atoms.", "notes_on_the_results": {"why_null": "Most of this design's stacks have no gap, so charge can cross their interfaces and pin the line-up. The mean barriers are left null, as are those of each stack with no gap."}, "run_times": ["r²SCAN and HSE06 on the channel's crystal in our DFT code (8 atoms): 120 s on 16 vCPUs (Intel Xeon).", "melt, quench and vibrations of the glass with PET-MAD, 6 runs (96 atoms): 698 to 1,568 s each on 4 vCPUs (AMD EPYC, Intel Xeon).", "r²SCAN relaxation of the glass in our DFT code, with no result: 223 s on 16 vCPUs (AMD EPYC).", "r²SCAN relaxation of the glass in our DFT code, 5 runs (96 atoms): 232 to 1,030 s each on 16 vCPUs (AMD EPYC, Intel Xeon).", "levels of the glass in our DFT code, once with HSE06 and twice with dielectric-dependent PBE0, 5 runs (96 atoms): 337 to 606 s each on 16 vCPUs (AMD EPYC, Intel Xeon).", "melt and quench of the insulator on the channel with PET-MAD, 10 runs (218 atoms): 404 to 1,554 s each on 16 vCPUs (AMD EPYC, Intel Xeon).", "r²SCAN relaxation of the stack in our DFT code, 10 runs (218 atoms): 232 to 1,118 s each on 16 vCPUs (AMD EPYC, Intel Xeon)."]}